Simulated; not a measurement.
{"formula": "Ga2TeS4", "space_group": "I4/m", "property": "Seebeck coefficient against doping and temperature", "of": {"carriers": "holes"}, "method": {"name": "Boltzmann equation at a constant relaxation time, on HSE06's bands with spin–orbit coupling, as our own script fitted them to its levels and r²SCAN's", "program": "The DFT code and BoltzTraP2 26.3.1", "known_error": "In our only tests with gaps over 1 eV in r²SCAN, on three oxides and TiCoSb, whose gaps reach 2.2 eV, it fell short of all 14 measured coefficients, typically by a third."}, "notes": ["BoltzTraP2 interpolated the bands from 353 k-points that symmetry leaves distinct, and misses further points near the edges by about 1 meV.", "Each mass is that of one parabolic band with as many holes and the same conductivity or Seebeck coefficient.", "The values without an axis are for grains of all orientations side by side.", "While one sign of carrier conducts, the coefficient depends on how the relaxation time changes with energy, and not on its length. The second set of values has scattering in proportion to the density of states, which in doped crystals missed measurements by more, nearly always falling short, and sometimes had the wrong sign.", "The highest power factor is sought among the dopings of 10¹⁷ to 10²¹ per cm³ that give the coefficient the carriers' own sign, and leave the Fermi level within 0.5 eV of the gap.", "Doping only moves the Fermi level in the static crystal's bands, which is crude at 10²¹ per cm³. Phonon drag and polarons are left out, and whether the crystal can be so doped or so heated isn't calculated.", "The remaining notes are on the crystal's structure and ground state.", "The gap in r²SCAN+rVV10 is typically 20 to 30% too narrow, by our tests."], "values": {"net_doping_per_cm3": [1e+18, 1e+19, 1e+20, 1e+21], "seebeck_coefficient_microvolt_per_K": {"300 K": [551, 354, 170, 60], "600 K": [654, 456, 264, 113], "900 K": [717, 519, 324, 147]}, "seebeck_coefficient_with_scattering_by_density_of_states_microvolt_per_K": {"300 K": [495, 299, 122, 1], "600 K": [584, 386, 193, 30], "900 K": [641, 443, 247, 70]}, "seebeck_coefficient_by_axis_microvolt_per_K": {"a": {"300 K": [555, 358, 174, 66], "600 K": [661, 463, 272, 120], "900 K": [724, 526, 330, 152]}, "c": {"300 K": [547, 350, 165, 51], "600 K": [644, 446, 254, 101], "900 K": [706, 508, 313, 138]}}, "conductivity_over_relaxation_time_1e18_per_ohm_m_s": {"300 K": [0.027, 0.27, 2.6, 21], "600 K": [0.023, 0.23, 2.3, 18], "900 K": [0.018, 0.18, 1.8, 14]}, "conductivity_over_relaxation_time_by_axis_1e18_per_ohm_m_s": {"a": {"300 K": [0.023, 0.23, 2.3, 19], "600 K": [0.021, 0.21, 2.0, 17], "900 K": [0.017, 0.17, 1.6, 14]}, "c": {"300 K": [0.035, 0.35, 3.4, 23], "600 K": [0.029, 0.28, 2.7, 20], "900 K": [0.021, 0.21, 2.0, 16]}}, "fermi_level_below_the_valence_band_top_eV": {"300 K": [-0.1, -0.04, 0.03, 0.19], "600 K": [-0.26, -0.14, -0.02, 0.16], "900 K": [-0.46, -0.28, -0.1, 0.12]}, "conductivity_mass_in_electron_masses": {"300 K": [1.0, 1.0, 1.1, 1.4], "600 K": [1.2, 1.2, 1.2, 1.6], "900 K": [1.5, 1.5, 1.6, 1.9]}, "seebeck_mass_in_electron_masses": {"300 K": [1.6, 1.6, 1.6, 2.0], "600 K": [1.7, 1.7, 1.8, 2.1], "900 K": [1.9, 1.9, 1.9, 2.0]}, "highest_power_factor_over_relaxation_time_1e10_W_per_m_K2_s": {"300 K": 7.9, "600 K": 23, "900 K": 32}, "doping_at_that_power_factor_per_cm3": {"300 K": 2e+20, "600 K": 7e+20, "900 K": 7e+20}, "seebeck_coefficient_at_that_power_factor_microvolt_per_K": {"300 K": 136, "600 K": 131, "900 K": 169}, "gap_of_these_bands_eV": 2.6}, "structure": {"cell": {"a": 7.246, "c": 6.138}, "sites": [["Ga", "4d", 0, 0.5, 0.25], ["Te", "2a", 0, 0, 0], ["S", "8h", 0.1662, 0.333, 0]], "relaxed_in": "r²SCAN+rVV10", "starting_structure": "a calculated one from the Alexandria database"}, "ground_state": {"method": "r²SCAN+rVV10", "program": "dft", "energy_above_hull_meV_per_atom": 8, "magnetic_order": "none"}, "notes_on_the_results": {"notes": ["The bands are r²SCAN's, corrected by a fit to HSE06's own levels at 57 k-points. Near the edges the fit misses a point that is left out of it by about 4 meV, on average.", "The bands have a gap of 2.60 eV, against a gap of 2.05 eV in r²SCAN with spin–orbit coupling.", "Within 0.3 eV of their top, the valence bands have maxima at a point near k = (0.01, 0, 0.51) (2 valleys) and at the zone-boundary point k = (0.5, 0.5, 0) (2 valleys, 0.23 eV lower). Here k is in the reciprocal axes of the conventional cell. Valleys with a barrier of under 15 meV between them count as one."]}, "run_times": {"this_property": ["r²SCAN single point, 2 runs (7 atoms): 8 s (4×4×4 k-mesh) and 10 s (256 k-points) on 4 vCPUs (AMD EPYC).", "r²SCAN single point with band energies, 4 runs (7 atoms, 4×4×4 k-mesh): from 7 s (bands at 36 k-points) to 12 s (bands at 79 k-points) on 4 vCPUs (AMD EPYC), summing to 35 s.", "r²SCAN+SOC single point with band energies, 4 runs (7 atoms, 4×4×4 k-mesh): from 7 s (bands at 42 k-points) to 28 s (bands at 115 k-points) on 16 vCPUs (AMD EPYC), summing to 66 s.", "r²SCAN+SOC single point with band energies, 2 runs (7 atoms, 4×4×4 k-mesh): 13 s (bands at 9 k-points) and 13 s (bands at 14 k-points) on 4 vCPUs (AMD EPYC).", "Gaussian-process model of a hybrid's correction to the bands, 3 runs: 1 s each on 4 vCPUs (Intel Xeon), summing to 3 s.", "HSE06+SOC single point with band energies, 2 runs (7 atoms, 32 k-points, light settings): 50 s (bands at 20 k-points) and 60 s (bands at 28 k-points) on 16 vCPUs (AMD EPYC).", "BoltzTraP2, band interpolation and Boltzmann transport (7 atoms, 6 bands, 353 irreducible k-points): 4 s on 4 vCPUs (Intel Xeon).", "BoltzTraP2, band interpolation and search for valleys (7 atoms, 6 bands, 353 irreducible k-points): 3 s on 4 vCPUs (Intel Xeon).", "Together these used 53 vCPU-minutes."]}}